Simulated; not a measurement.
{"formula": "BaAg2O4", "space_group": "I4_1/a", "property": "refractive index and optical absorption", "method": {"name": "r²SCAN by independent particles, moved to HSE06's gap, without excitons, local fields, phonons or spin–orbit coupling", "program": "dft", "known_error": "In our tests on 54 crystals with direct gaps over 1.2 eV, it missed the refractive index measured below the gap by 3% on average, while Abbe numbers were about a quarter too high, and absorption near the edge was often only half the measured."}, "notes": ["The onsets share the error of HSE06's gap. In our one test on a compound with trivalent Cu, Ag or Au, the mixed-valent AgO, HSE06's gap was a few tenths of an eV narrower than the measured one, though it often overstates other metals' gaps between d levels.", "The remaining notes are on the crystal's structure and ground state.", "In our tests on oxides and fluorides of Cu or Ag that is beyond divalent, the gap in r²SCAN was typically 45 to 65% narrower than HSE06's, which may itself be too wide."], "structure": {"origin_choice": 2, "cell": {"a": 6.41, "c": 10.29}, "sites": [["Ag", "8c", 0, 0, 0], ["Ba", "4b", 0, 0.25, 0.625], ["O", "16f", 0.1413, 0.0159, 0.8267]], "relaxed_in": "r²SCAN", "starting_structure": "a calculated one from the Open Quantum Materials Database"}, "values": {"refractive_index_at_long_wavelengths": 2.49, "electronic_permittivity": 6.22, "refractive_index_at_589_nm": 2.76, "refractive_index_at_589_nm_by_polarisation": {"across c": 2.57, "along c": 3.11}, "birefringence_at_long_wavelengths": 0.404, "birefringence_at_589_nm": 0.534, "abbe_number": null, "onset_of_direct_absorption_at_1_per_μm_eV": 2.52, "onset_above_band_gap_eV": 0.05, "onset_of_direct_absorption_at_10_per_μm_eV": 2.89, "direct_absorption_at_589_nm_per_μm": 0, "efficiency_of_an_ideal_solar_cell_0.5_μm_thick_by_direct_absorption_percent": 11.8}, "ground_state": {"method": "r²SCAN", "program": "dft", "energy_above_hull_meV_per_atom": 0, "magnetic_order": "none"}, "notes_on_the_results": {"notes": ["Every transition is moved up by 1.13 eV, which makes the least direct gap 2.51 eV, as in HSE06. The band gap in HSE06 is 2.47 eV, and without phonons nothing is absorbed between the two.", "The transition across r²SCAN's least direct gap, at Γ, is forbidden or nearly so: its Kane energy 2|p|²/m is under 0.01 eV. The first transition at that point whose mean Kane energy is 1 eV or more lies 2.24 eV higher.", "The polarisations' onsets lie close together: their spread, from where one reaches 1 per μm to where all do, is 0.03 eV.", "Up to 10 eV, the mean ε₂, smoothed, has peaks of 14 at 4.3 eV and 3.6 at 8.5 eV.", "The mean index rises by 0.3919 from 656 to 486 nm, for an Abbe number of 4.5, which doesn't count, since the crystal absorbs at or near those wavelengths.", "Sunlight (AM1.5G) offers 6.6 mA/cm² above the band gap of 2.47 eV, of which a film 500 nm thick on a mirror, with no reflection at its front, absorbs 5.9. With only the radiative loss of a perfect absorber with that gap, a film's efficiency would be 11.8%.", "In hindsight, the test on AgO probably shows no error of HSE06's."]}, "run_times": {"this_property": ["HSE06 single point with band energies (14 atoms, 75 k-points, bands at 8 k-points): 32 s on 16 vCPUs (AMD EPYC).", "r²SCAN single point with independent-particle optics, 2 runs (14 atoms, 75 k-points): 11 s (1 k-point for the optics, 29 empty bands) and 2.3 min (55 empty bands) on 4 vCPUs (AMD EPYC).", "Together these used 18 vCPU-minutes."]}}